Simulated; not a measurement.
{"step": "Al(CH3)I2* → Al(CH3)I* + I*", "face": "η₂-CuAl(001)", "about": "Part of a network of reactions for the thermal atomic layer deposition of CuAl on itself. The slab was cut from the crystal at rev-vdW-DF2's lattice (a = 12.064, b = 4.085, c = 6.914 Å), and is 11.3 Å thick, with its lowest 70% of atoms held and Al and Cu outermost. That cell is monoclinic, with β = 124.9°. In rev-vdW-DF2 it had the lowest surface energy of 43 endings of 6 low-index faces that aren't polar, each in its smallest cell, at chemical potentials midway between those of the film's equilibria with its two neighbouring solids. In rev-vdW-DF2's tests of this slab with Cl, CO and an adatom, a finer k-mesh than the energies' moved an energy of adsorption by up to 0.02 eV (1.6%), a wider cell (where the site was the same) by 0.01 eV (1.1%), and more held layers by 0.05 eV (3.6%), where the percentages are of those energies' mean size. The film is taken to be this form of the crystal, though it may grow in another, or be amorphous.", "method": "Plane-wave PAW DFT in our DFT code. rev-vdW-DF2 made the structures and vibrations, from starts that learned potentials proposed, and r²SCAN+rVV10, optB88-vdW and RPBE are single points on those structures. optB88-vdW is close kin to rev-vdW-DF2, so their agreement shows little, and RPBE has no dispersion, so it binds large fragments too weakly. A star marks what is adsorbed. Each fragment is alone in its cell on a clean face, where a film that grows is crowded and rough. Energies are electronic, with no zero-point energy unless they say so. The slab is Al60Cu55, with its lowest 80 atoms held, in a cell of 1.23 nm² by 30 Å, with a dipole correction. Its k-mesh is 2×2 shifted for structures and 3×3 shifted for energies, which are extrapolated from a Gaussian smearing of 0.2 eV. Each energy had a search for lower electronic states. rev-vdW-DF2's also tested for a magnet, and the other methods have spin only where it found one. Wavenumbers are with the slab held still, so by the reduced mass the stretch of a bond to one of its atoms is too low, by up to about half where that atom is much the lighter. Reactants and products are each at their lowest found, and apart, from runs that aren't among those timed here. Free molecules and solids were relaxed in rev-vdW-DF2 too, in cells and meshes of their own, and each method has one cutoff for them and the slab. Atoms count as bonded within 1.22 times the sum of their covalent radii plus 0.1 Å, and hollows of different stacking aren't told apart.", "search": "The learned potential PET-MAD began 18 scans and 40 guesses with the bonds half made, and refined the lowest, which it also tried at 24 other places. Another learned potential climbed from 32 copies of the lowest tops. DFT tried 3 of the lowest paths, and a lower one may exist. Moves between sites and conformers are taken to be faster than the step. One calculator jumped between all these structures, which is the likely cause of any warning on its trajectory's energy.", "known_errors": ["Against 15 barriers of small molecules on Ru, Rh, Ir and NiAl, derived from measurements (three are those of functionals that match molecular beams, one of them RPBE), the mean absolute error was 0.41 eV (46% of the mean size) in rev-vdW-DF2, 0.50 (55%) in r²SCAN+rVV10, 0.35 (39%) in optB88-vdW and 0.16 (18%) in RPBE. On average rev-vdW-DF2 put the 7 from the gas 0.56 eV (77%) too low, the 5 splittings on the surface 0.29 eV (31%) too low and the 3 recombinations 0.28 eV (22%) too high. In rev-vdW-DF2, 29 differences between them of over 0.2 eV (0.87 on average) were 58% off, and 86% had the right sign. So rev-vdW-DF2 missed our pass mark (0.2 eV and 25%, with differences under 50% off and 85% right in sign). RPBE met it. Trends between faces are barely tested. No measured case had a halogen, a precursor or a large ligand, or was on Mo or a silicide.", "In all 26 whole reactions that were checked against tabulated enthalpies (of metal halides, carbonyls and RuO₄), all four methods put the way from the gaseous precursor to the film too far uphill, by a mean 1.6 to 1.9 eV a molecule (47% to 57% of the mean size). Their spread doesn't show this error, and how it's shared among the steps is unknown.", "A random 162 steps were searched again on PET-MAD alone, about three times as hard and from another seed. In rev-vdW-DF2 its top was over 0.1 eV lower (about 14% of a typical barrier) in 24, and that much higher in 11. Only 10 of the lower ones were converged saddles that lead to the products, and those were at most 0.5 eV lower.", "As a test of the program alone, VASP made r²SCAN+rVV10 single points on the same structures for 1099 steps of smaller fragments without spin. Its barriers differed from our DFT code's by a mean 0.004 eV (0.6% of their mean size), and by at most 0.03."], "outcome": "The top is a saddle that was converged on DFT's forces, with a negative curvature along its mode. DFT relaxations from its two sides gave the structures before and after it. Those could stop at 0.05 eV/Å, so either may be a shelf and no true minimum.", "top_above_the_reactants_eV": {"rev-vdW-DF2": 0.36, "r²SCAN+rVV10": 0.48, "optB88-vdW": 0.34, "RPBE": 0.35, "range": "0.14 eV, 37% of their mean size (0.14 eV without RPBE)"}, "top_above_the_free_molecule_eV": {"rev-vdW-DF2": -1.92, "r²SCAN+rVV10": -1.9, "optB88-vdW": -2.03, "RPBE": -0.94, "range": "1.09 eV, 64% of their mean size (0.13 eV without RPBE)", "signs": "agree"}, "reaction_energy_eV": {"rev-vdW-DF2": 0.12, "r²SCAN+rVV10": 0.25, "optB88-vdW": 0.1, "RPBE": 0.08, "range": "0.17 eV, 124% of their mean size (0.15 eV without RPBE)", "signs": "agree"}, "rates": {"about": "By transition-state theory, at kT/h over the highest in free energy of the top and the two sides, with no tunnelling, diffusion or count of equivalent paths. Where two fragments meet, a constant is per site, and is to be multiplied by both coverages. The adsorbate's atoms vibrate harmonically on a rigid slab, with imaginary modes and those under 50 cm⁻¹ raised to that, which understates the entropy of what is loosely bound.", "°C": [200, 300, 400], "forward": {"rev-vdW-DF2_zero_point_change_to_the_top_eV": -0.01, "rev-vdW-DF2_prefactor_over_the_top_at_300_°C_per_s": "6.3e+12", "log10_rate_constant_per_s": {"rev-vdW-DF2": [9.1, 9.7, 10.2], "r²SCAN+rVV10": [7.8, 8.7, 9.3], "optB88-vdW": [9.3, 9.9, 10.4], "RPBE": [9.3, 9.9, 10.3], "range": [1.5, 1.2, 1.1], "range_without_RPBE": [1.5, 1.2, 1.1]}}, "backward": {"rev-vdW-DF2_zero_point_change_to_the_top_eV": 0.0, "rev-vdW-DF2_prefactor_over_the_top_at_300_°C_per_s": "1.7e+12", "log10_rate_constant_per_s": {"rev-vdW-DF2": [9.7, 10.1, 10.4], "r²SCAN+rVV10": [9.8, 10.2, 10.5], "optB88-vdW": [9.7, 10.1, 10.5], "RPBE": [9.5, 10.0, 10.3], "range": [0.3, 0.2, 0.2], "range_without_RPBE": [0.1, 0.1, 0.1]}}, "from_the_gas": {"about": "Of an ideal gas that is trapped at every collision, and then either leaves or takes this step, on 15 sites a nm².", "collisions_per_site_and_s_at_10_Pa": [4700.0, 4300.0, 3900.0], "log10_chance_per_collision": {"rev-vdW-DF2": [0.0, 0.0, 0.0], "r²SCAN+rVV10": [0.0, 0.0, 0.0], "optB88-vdW": [0.0, 0.0, 0.0], "RPBE": [0.0, 0.0, 0.0], "range": [0.0, 0.0, 0.0], "range_without_RPBE": [0.0, 0.0, 0.0]}}}, "in_rev-vdW-DF2": {"apart": {"Al(CH3)I2*": "Al to 1 Cu; I to 1 Al (×2)", "Al(CH3)I*": "Al to 2 Al and 1 Cu; I to 1 Al", "I*": "I to 2 Al"}, "along_the_path": {"before": {"eV_against_the_top_on_the_structures_mesh": -0.31, "parting_Al1–I6_Å": 2.77, "bonded": "Al to 1 Al and 1 Cu; I to 1 Al (×2)"}, "top": {"eV_against_the_top_on_the_structures_mesh": 0.0, "parting_Al1–I6_Å": 4.34, "bonded": "Al to 1 Al and 1 Cu; I to 1 Al (×2)"}, "after": {"eV_against_the_top_on_the_structures_mesh": -0.02, "parting_Al1–I6_Å": 4.85, "bonded": "Al to 1 Al and 1 Cu; I to 2 Al; I to 1 Al"}}, "at_the_top": {"bonds_to_the_slab_Å": {"Al1–Cu(s)": [2.35], "Al1–Al(s)": [2.79], "I6–Al(s)": [2.66], "I7–Al(s)": [2.8]}, "own_bonds_Å": {"Al1–C2": 1.96, "C2–H3": 1.1, "C2–H4": 1.1, "C2–H5": 1.1, "Al1–I7": 2.74}, "bader_charge_e": -0.54, "bader_charges_e": {"Al1": 1.6, "C2": -0.72, "H3": 0.01, "H4": 0.0, "H5": 0.02, "I6": -0.7, "I7": -0.74}, "work_function_eV": {"clean": 4.09, "with_it": 4.46}, "d_band_centre_of_the_bonded_atoms_when_clean_eV": -3.45, "largest_move_of_a_slab_atom_Å": 0.4, "wavenumbers_cm-1": "4 22 30 39 62 76 79 95 108 109 177 243 610 624 651 1160 1391 1391 2934 3014 3019", "structure_Å": "Al1 0.00 0.00 2.16; C2 0.12 -0.94 3.87; H3 0.85 -0.47 4.54; H4 0.41 -1.99 3.72; H5 -0.87 -0.93 4.37; I6 -4.11 -1.35 2.53; I7 -0.66 2.60 2.72; Cu(s) -0.63 -0.35 -0.09; Al(s) 1.93 -0.10 0.15; Al(s) -3.09 -0.60 0.19; Al(s) -1.59 1.92 0.16"}}, "notes": ["No barrier was sought between the gas and its adsorbed state."], "doubts": ["Some of these results are doubtful; see the notes after them."], "notes_on_the_results": {"doubts": ["On a rigid slab the saddle has no imaginary mode, so its lowest one is left out of the rates."]}, "run_times": ["a search for a fragment's poses with the learned potential PET-MAD (122 atoms): 775 s on 16 vCPUs (AMD EPYC).", "a search for a step's saddles with the learned potential PET-MAD (122 atoms): 2,175 s on 16 vCPUs (AMD EPYC).", "rev-vdW-DF2 search for a saddle and its ends in our DFT code, with the learned potential PET-MAD choosing the steps, 2 runs (122 atoms): 226 to 2,558 s each on 16 vCPUs (AMD EPYC, Intel Xeon).", "rev-vdW-DF2 relaxation of a slab in our DFT code (115 atoms): 109 s on 16 vCPUs (Intel Xeon).", "rev-vdW-DF2 single point on a slab in our DFT code, with a search for lower electronic states, 3 runs (115 to 122 atoms): 36 to 597 s each on 16 vCPUs (AMD EPYC).", "r²SCAN+rVV10 single point on a slab in our DFT code, with a search for lower electronic states, 2 runs (115 to 122 atoms): 228 to 254 s each on 16 vCPUs (AMD EPYC).", "optB88-vdW single point on a slab in our DFT code, with a search for lower electronic states, 2 runs (115 to 122 atoms): 126 to 135 s each on 16 vCPUs (Intel Xeon).", "RPBE single point on a slab in our DFT code, with a search for lower electronic states, 2 runs (115 to 122 atoms): 76 to 85 s each on 16 vCPUs (AMD EPYC, Intel Xeon).", "searches for saddles and their ends with a learned potential, and not DFT (122 atoms): 31 s on one shared H100.", "rev-vdW-DF2 force constants of an adsorbate by finite differences in our DFT code, 2 runs (122 atoms): 528 to 572 s each on 16 vCPUs (Intel Xeon)."]}